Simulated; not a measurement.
{"formula": "GaS", "space_group": "P6_3/mmc", "property": "lattice thermal conductivity", "of": {"temperature_K": 300}, "method": {"name": "the phonons' Boltzmann equation with three-phonon, four-phonon and isotope scattering, and wave-like tunnelling between branches, on forces from r²SCAN+rVV10", "program": "The DFT code, phono3py 4.13 and FourPhonon 1.3, with our own scripts for the force constants", "known_error": "In our test of r²SCAN+rVV10 near 300 K on 14 crystals of layers or chains, and none of molecules, it was typically a factor of 1.4 from the measured value, and mostly too high."}, "notes": ["The conductivity is a mean over directions, for the perfect lattice as it is at 0 K, whether or not that survives to this temperature.", "The force constants were fitted to the forces in 78 randomly displaced supercells, with Born charges found by perturbation theory with r²SCAN.", "Across weak bonds the value is the least sure: in three layered crystals, other random supercells moved it by 11 to 24%, and the ratio of the best direction to the worst by up to 37%.", "The strongest bonds set the cubic forces' share, which says little of a loosely held atom.", "The carriers' medians are weighted by the heat that each mode carries, and that of the free path needn't be the product of the other two. These medians follow whichever modes still carry the heat, so more scattering can raise them.", "The carriers' speed along a direction is only its part that way, and the figures that name no direction are of the mean.", "Branches are counted from the lowest at each wavevector.", "The phonons' mesh has 1,445 wavevectors, and a listed mode's share of the heat is that of all its equivalent wavevectors together. The modes nearest Γ also stand for the longer waves that the mesh misses, so their shares, and those of the lowest frequencies, depend on the mesh.", "The grains' walls are taken to scatter every phonon.", "Wavevectors q are in the reciprocal axes of the conventional cell.", "The remaining notes are on the crystal's structure and ground state.", "The gap in r²SCAN+rVV10 is typically 20 to 30% too narrow, by our tests."], "values": {"conductivity_W_per_m_K": 27, "conductivity_by_axis_W_per_m_K": {"a": 39, "b": 39, "c": 2.2}, "isotopically_pure_conductivity_W_per_m_K": 29, "conductivity_in_100_nm_grains_W_per_m_K": 12, "lattice_thermal_diffusivity_mm2_per_s": 16, "isochoric_heat_capacity_MJ_per_m3_K": 1.72, "heat_carriers": {"median_free_path_nm": 140, "median_speed_km_per_s": 2.6, "median_lifetime_ps": 41, "percent_of_heat_capacity_that_carries_half_the_heat": 2.9}, "heat_carriers_along_the_best_direction": {"median_speed_km_per_s": 2.2, "median_lifetime_ps": 40, "percent_of_heat_capacity_that_carries_half_the_heat": 1.9}, "heat_carriers_along_the_worst_direction": {"median_speed_km_per_s": 1.2, "median_lifetime_ps": 67, "percent_of_heat_capacity_that_carries_half_the_heat": 0.24}, "frequency_below_which_heat_is_carried_cm-1": {"50%": 70, "90%": 130}, "percent_of_heat_by_frequency_cm-1": {"0 to 40": 24, "40 to 60": 16, "60 to 80": 17, "80 to 100": 18, "100 to 120": 10, "120 to 140": 9, "140 to 160": 4, "over 160": 2}, "percent_of_heat_by_branch": {"1": 12, "2": 12, "3": 11, "4": 16, "5": 14, "6": 11, "7 to 24": 25}, "modes_that_carry_the_most_heat": [{"branch": 4, "at": "q = (1/17, 0, 1/5)", "equivalent_wavevectors": 12, "frequency_cm-1": 36, "speed_km_per_s": 5.2, "lifetime_ps": 110, "percent_of_heat": 3.7}, {"branch": 4, "at": "q = (1/17, 0, 0)", "equivalent_wavevectors": 6, "frequency_cm-1": 35, "speed_km_per_s": 5.4, "lifetime_ps": 140, "percent_of_heat": 3.1}, {"branch": 2, "at": "q = (1/17, 0, 1/5)", "equivalent_wavevectors": 12, "frequency_cm-1": 22, "speed_km_per_s": 3.1, "lifetime_ps": 170, "percent_of_heat": 2.2}, {"branch": 2, "at": "q = (1/17, 0, 0)", "equivalent_wavevectors": 6, "frequency_cm-1": 21, "speed_km_per_s": 3.2, "lifetime_ps": 260, "percent_of_heat": 2.0}, {"branch": 5, "at": "q = (1/17, 0, 2/5)", "equivalent_wavevectors": 12, "frequency_cm-1": 38, "speed_km_per_s": 4.9, "lifetime_ps": 67, "percent_of_heat": 1.8}, {"branch": 5, "at": "q = (2/17, 0, 1/5)", "equivalent_wavevectors": 12, "frequency_cm-1": 67, "speed_km_per_s": 4.6, "lifetime_ps": 54, "percent_of_heat": 1.2}, {"branch": 5, "at": "q = (2/17, 1/17, 2/5)", "equivalent_wavevectors": 24, "frequency_cm-1": 83, "speed_km_per_s": 3.4, "lifetime_ps": 50, "percent_of_heat": 1.1}, {"branch": 6, "at": "q = (2/17, 1/17, 1/5)", "equivalent_wavevectors": 24, "frequency_cm-1": 84, "speed_km_per_s": 3.6, "lifetime_ps": 40, "percent_of_heat": 1.1}], "heat_capacity_weighted_anharmonic_linewidth_percent_of_frequency": 0.49, "cubic_forces_at_classical_thermal_displacements_percent_of_harmonic": 16, "four_phonon_percent_of_heat_carrying_phonons_scattering": 11, "tunnelling_percent_of_conductivity": 0}, "measured": ["Measured: thermal conductivity 10 W/(m K) (single crystal, in the basal plane, 295 K, steady-state heat flow)."], "structure": {"cell": {"a": 3.581, "c": 15.507}, "sites": [["Ga", "4e", 0, 0, 0.1714], ["S", "4f", "1/3", "2/3", 0.1024]], "relaxed_in": "r²SCAN+rVV10", "starting_structure": "a calculated one from the Materials Project"}, "ground_state": {"method": "r²SCAN+rVV10", "program": "dft", "energy_above_hull_meV_per_atom": 0, "magnetic_order": "none"}, "notes_on_the_results": {"notes": ["The conductivity would be 15% higher without four-phonon scattering, and 15% lower in the relaxation-time approximation.", "Our own correction for the longest sound waves, which phono3py's mesh samples poorly, gives 6% of the conductivity.", "A separate calculation of its harmonic spectrum, by frozen waves, found no imaginary mode at its own wavevectors."]}, "run_times": {"this_property": ["Drawing of randomly displaced supercells: 1 s on 4 vCPUs (Intel Xeon).", "r²SCAN+rVV10 single point, 56 runs: from 9 s (24 atoms, 20 k-points) to 60 s (40 atoms, 6 k-points) on 16 vCPUs, summing to 23 min.", "r²SCAN+rVV10 single point, 26 runs: from 28 s (24 atoms, 10 k-points) to 90 s (40 atoms, 5 k-points) on 4 vCPUs, summing to 23 min.", "r²SCAN DFPT permittivity and Born charges with their ground state (8 atoms, 128 k-points, 128-point k-mesh for the field's response in a reduced basis): 77 s on 16 vCPUs (AMD EPYC).", "phono3py and FourPhonon, phonon Boltzmann transport with three-phonon scattering and randomly sampled four-phonon processes, after a fit of force constants to given forces (8 atoms, 1,445 three-phonon q-points): 2.8 min on 16 vCPUs (AMD EPYC).", "Together these used 8.9 vCPU-hours."]}}